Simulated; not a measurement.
{"property": "core-level binding energies and their shifts (XPS)", "surface": "bare Ru(0001)", "species": "SiMe3(NMe2) ((dimethylamino)trimethylsilane), adsorbed whole. Its N is bonded to 1 Ru of the surface.", "structure_from": "r²SCAN+rVV10 in our DFT code relaxed it, after a search with a learned potential. It's the lowest structure found in which the adsorbate stays whole, and its reactions, which may lead lower, weren't searched for. In that functional it lies at -1.45 eV from the clean slab and the free adsorbate.", "series": ["Core levels after adsorption of trimethylsilyl compounds, Me3SiX, on bare Ru(0001), changing the group X", "Core levels after adsorption of SiMe3(NMe2) on the close-packed faces of bare metals, changing the metal", "Core levels after adsorption of SiMe3(NMe2) on the metals, nitrides and oxides that meet in selective deposition, changing the surface", "Core levels after adsorption of SiMe3(NMe2) on Ru(0001), changing how the surface is ended"], "slab": "The slab was cut from the bulk crystal, with 4 atomic layers. The lowest 2 are held at the bulk's places. Here its cell has 64 Ru, Si, 5 C, 15 H and N in all, on 1.01 nm², which makes 0.99 of the added species per nm².", "definition": "A binding energy is the energy that takes one electron out of that atom's core shell, with the other electrons relaxed and the nuclei held, as in the main line of an X-ray photoelectron spectrum (XPS). It counts from the Fermi level. For a shift from a gas, the clean face's work function is added. A shift is this line less the other, so that a positive one is a higher binding energy. Its initial-state part is the change in the depth of the shell's Kohn–Sham level without a hole, and its final-state part is the rest, which is negative where the hole is better screened. Satellites, multiplets and vibrations are left out.", "method": "Plane-wave PAW DFT in VASP 6.6.1, in r²SCAN, RPBE and PBEsol, all on that one structure, with a cutoff of 450 eV, real-space projectors, Gaussian smearing of 0.15 eV, a shifted 3×3 mesh, and the Coulomb kernel cut off across the vacuum. The PAW files are Ru, Si_GW, C, H and N_GW. Each energy is the difference of two self-consistent total energies, with and without the hole (ΔSCF). The hole is spherical and has no spin, and the rest of the core is frozen. The runs have no spin. The electron goes to the Fermi level. Our own classical correction, for a charge and its mirror image with the calculated dipole, takes out the repulsion of the hole's periodic images. Charges are Bader's, from critic2, and count the hole's own. They're only a rough guide to a shift, since a hole makes its atom's basin swell, and the border between two atoms of one element moves easily. So a species' gain of Bader electrons overstates what the hole draws from the slab, most of all where its atom is bonded to the surface. A bond here is a distance within about 0.4 Å of the sum of two covalent radii.", "scale": "The calculation gives only differences, so each functional is made to match one measured line of each element, which no shift depends on: Si 2p3/2 at 107.1 eV in SiH4 gas (our estimate from the 107.3 eV that Ozaki et al., 2016 give for Si 2p, which we take for the doublet's centre); N 1s at 405.52 eV in NH3 gas (as given by Jana and Herbert, 2023); C 1s at 290.84 eV in CH4 gas (as given by Wang and Chong, 2025); Ru 3d5/2 at 280 eV from the Fermi level in ruthenium (as given by the X-Ray Data Booklet).", "known_errors": "Our lab check was on faces of metals, clean and with atoms or small molecules. r²SCAN missed 19 measured shifts of the substrate's own top atoms by 0.07 eV on average, or 20% of their mean size (RPBE by 0.06 eV and PBEsol by 0.06 eV), and by 0.1 at most, and had the right sign in 15 of the 15 of 0.2 eV or more. It missed 34 binding energies by 0.20 eV on average, or 0.05% (RPBE by 0.26 eV and PBEsol by 0.27 eV), and by 0.7 at most. In a change of those from one species or surface to another it missed by 0.29 eV, or 23% of the changes' mean size. That met our own marks. It had no case like this one, with such a species on this sort of substrate, so these values' errors may be larger. On the molecules by which we chose the PAW files, r²SCAN's shifts differed on average from those of all-electron PySCF, whose whole core relaxes, by 0.18 eV for Si (7%; 6 molecules; 0.11 eV in the final-state part alone), 0.04 eV for N (1%; 8 molecules; 0.02 eV in the final-state part alone), 0.05 eV for C (1%; 10 molecules; 0.03 eV in the final-state part alone) and 0.34 eV for Ru (5%; 3 molecules; 0.07 eV in the final-state part alone). In tests on Al, Cu or Ru, a line moved by 0.02 eV on average and 0.07 at most with the holes twice as far apart, at the same coverage (6 holes, in PBEsol); by 0.01 eV on average and 0.02 at most with a finer k-mesh (6 holes, in PBEsol); by 0.04 eV on average and 0.14 at most with a cutoff of 600 eV and exact projectors (6 holes, in r²SCAN). At the top of a tall species the holes' distance moved one by 0.11 eV. No thicker slab of a metal was tested. No shift of a surface species from a free molecule was checked against measurements, and such a one also has the error of the face's vacuum level. The lines are for this coverage, and include the field of the species in the other cells. In three PBEsol tests outside metals, a quarter of the coverage moved a line by 0.14 to 0.37 eV, or 14 to 27% of the species' change to the vacuum level. A line also depends on its structure: bonds 0.02 Å shorter moved one molecule's Hf 4f by 0.22 eV.", "substrate": {"about": "Its own lines are of a hole in a supercell of 96 atoms of the bulk crystal, at the slab's calculated lattice. The scales' crystals have lattices of their own, so even a pure metal's line can differ a little from the one that sets its scale.", "binding_energy_eV": {"Ru 3d5/2": {"r²SCAN": 279.99, "RPBE": 280.0, "PBEsol": 279.99}}, "clean_face's_work_function_eV": {"r²SCAN": 5.05, "RPBE": 4.87, "PBEsol": 5.17}, "work_function_with_the_species_in_r²SCAN_eV": 3.49}, "lines": [{"line": "Si 2p3/2", "atom": "Si1", "which_is": "Si in SiMe3(NMe2), bonded to N and 3 C", "atoms_like_it_with_itself": 1, "bond_lengths_ang": {"N": [1.82], "C": [1.86, 1.86, 1.88]}, "height_over_the_clean_face's_outermost_heavy_atom_ang": 3.4, "doubt": "With a hole in every cell the work function is under 2 eV, so the species probably draws too many electrons. In one such test, putting the holes twice as far apart cut those by 30%, and the line by 0.11 eV.", "binding_energy_eV": {"r²SCAN": 101.15, "RPBE": 101.09, "PBEsol": 100.99}, "shifts": [{"from": "free SiMe3(NMe2)'s Si bonded to N and 3 C", "eV": {"r²SCAN": 0.34, "RPBE": 0.17, "PBEsol": 0.31}, "initial-state_part_in_r²SCAN_eV": 2.18, "final-state_part_in_r²SCAN_eV": -1.84}], "in_r²SCAN": {"bader_charge_without_and_with_the_hole_e": [2.84, 2.05], "species'_gain_of_bader_electrons_with_the_hole": 0.43, "correction_for_the_hole's_images_already_included_eV": -0.1}}, {"line": "N 1s", "atom": "N2", "which_is": "N in SiMe3(NMe2), bonded to 2 C and Si, and to Ru of the surface", "atoms_like_it_with_itself": 1, "bond_lengths_ang": {"C": [1.48, 1.48], "Si": [1.82], "surface Ru": [2.35]}, "height_over_the_clean_face's_outermost_heavy_atom_ang": 2.4, "binding_energy_eV": {"r²SCAN": 399.37, "RPBE": 399.36, "PBEsol": 399.43}, "shifts": [{"from": "free SiMe3(NMe2)'s N bonded to 2 C and Si", "eV": {"r²SCAN": 0.69, "RPBE": 0.53, "PBEsol": 0.72}, "initial-state_part_in_r²SCAN_eV": 3.23, "final-state_part_in_r²SCAN_eV": -2.54}], "in_r²SCAN": {"bader_charge_without_and_with_the_hole_e": [-1.41, -1.3], "species'_gain_of_bader_electrons_with_the_hole": 0.45, "correction_for_the_hole's_images_already_included_eV": -0.04}}, {"line": "C 1s", "atom": "C3", "which_is": "C in SiMe3(NMe2), bonded to 3 H and N", "atoms_like_it_with_itself": 2, "bond_lengths_ang": {"H": [1.09, 1.1, 1.11], "N": [1.48]}, "height_over_the_clean_face's_outermost_heavy_atom_ang": 2.8, "binding_energy_eV": {"r²SCAN": 285.54, "RPBE": 285.47, "PBEsol": 285.38}, "shifts": [{"from": "free SiMe3(NMe2)'s C bonded to 3 H and N", "eV": {"r²SCAN": -0.57, "RPBE": -0.75, "PBEsol": -0.58}, "initial-state_part_in_r²SCAN_eV": 2.08, "final-state_part_in_r²SCAN_eV": -2.65}], "in_r²SCAN": {"bader_charge_without_and_with_the_hole_e": [0.27, -0.8], "species'_gain_of_bader_electrons_with_the_hole": 0.46, "correction_for_the_hole's_images_already_included_eV": -0.03}}, {"line": "C 1s", "atom": "C4", "which_is": "C in SiMe3(NMe2), bonded to 3 H and Si", "atoms_like_it_with_itself": 3, "bond_lengths_ang": {"H": [1.09, 1.09, 1.09], "Si": [1.88]}, "height_over_the_clean_face's_outermost_heavy_atom_ang": 5.2, "doubt": "With a hole in every cell the work function is under 2 eV, so the species probably draws too many electrons. In one such test, putting the holes twice as far apart cut those by 30%, and the line by 0.11 eV. The hole draws much of an electron from the slab, although it lies over 4 Å above the surface. That state may be weak in a spectrum, whose main line would then lie higher.", "binding_energy_eV": {"r²SCAN": 285.13, "RPBE": 285.04, "PBEsol": 284.99}, "shifts": [{"from": "free SiMe3(NMe2)'s C bonded to 3 H and Si (the one at 289.62 eV in r²SCAN, 1.88 Å from its heavy neighbour)", "eV": {"r²SCAN": 0.56, "RPBE": 0.3, "PBEsol": 0.47}, "initial-state_part_in_r²SCAN_eV": 1.9, "final-state_part_in_r²SCAN_eV": -1.34}], "in_r²SCAN": {"bader_charge_without_and_with_the_hole_e": [-0.7, -1.41], "species'_gain_of_bader_electrons_with_the_hole": 0.57, "range_of_the_like_atoms'_initial-state_shifts_from_this_one_eV": [-0.1, 0.12], "correction_for_the_hole's_images_already_included_eV": -0.15}}, {"line": "Ru 3d5/2", "atom": "Ru5", "which_is": "surface Ru bonded to 9 Ru, and to N of the species", "atoms_like_it_with_itself": 1, "bond_lengths_ang": {"Ru": "2.65 to 2.74", "species N": [2.35]}, "height_over_the_clean_face's_outermost_heavy_atom_ang": 0.1, "binding_energy_eV": {"r²SCAN": 279.75, "RPBE": 279.75, "PBEsol": 279.79}, "shifts": [{"from": "the substrate's own line", "eV": {"r²SCAN": -0.25, "RPBE": -0.24, "PBEsol": -0.2}, "initial-state_part_in_r²SCAN_eV": -0.2, "final-state_part_in_r²SCAN_eV": -0.05}], "in_r²SCAN": {"bader_charge_without_and_with_the_hole_e": [0.07, -0.2], "correction_for_the_hole's_images_already_included_eV": 0.0}}], "agreement_of_the_functionals": {"shifts_whose_sign_they_agree_on": 5, "shifts_whose_sign_they_disagree_on": 0, "their_mean_span": "0.17 eV, or 34% of the shifts' mean size"}, "clean_face's_top_atoms'_binding_energies_in_r²SCAN_eV": ["Ru bonded to 9 Ru, 0.0 Å deep: 279.65", "Ru bonded to 12 Ru, 2.0 Å deep: 280.16"], "structure": {"about": "In Å, with z along the outward normal. The atoms with lines are numbered, and the rest of the species and the slab's nearest atoms follow.", "cell_ang": [[10.788, 0.0, 0.0], [-5.394, 9.343, 0.0], [0.0, 0.0, 23.0]], "atoms": ["Si1 0.00 0.00 0.00", "N2 -0.09 -1.53 -0.98", "C3 1.04 -2.40 -0.61", "C4 0.29 -0.47 1.79", "Ru5 -0.08 -1.24 -3.31", "C 1.45 1.03 -0.52", "H 1.21 1.71 -1.38", "H 1.70 1.74 0.28", "H 2.35 0.46 -0.75", "C -1.61 0.91 -0.09", "H -1.47 1.94 0.27", "H -2.38 0.44 0.52", "H -2.04 1.00 -1.11", "H -0.42 -1.20 2.18", "H 0.18 0.43 2.40", "H 1.30 -0.85 1.96", "C -1.33 -2.25 -0.60", "H -2.22 -1.69 -0.89", "H -1.36 -2.46 0.48", "H -1.36 -3.23 -1.11", "H 2.00 -1.92 -0.83", "H 0.99 -3.35 -1.19", "H 1.00 -2.69 0.45", "Ru 1.28 1.12 -3.40", "Ru 1.28 -3.59 -3.43", "Ru -1.45 -3.59 -3.43", "Ru -1.45 1.12 -3.42", "Ru -0.08 -2.78 -5.47", "Ru -1.41 -0.46 -5.46", "Ru -2.81 -1.23 -3.44", "Ru 1.26 -0.46 -5.46", "Ru 2.65 -1.23 -3.44", "Ru -0.09 3.46 -3.43", "Ru -2.77 -5.88 -3.43", "Ru -4.14 1.11 -3.43", "Ru -6.80 1.11 -3.43", "Ru -2.77 3.44 -3.42", "Ru -5.48 3.43 -3.42"]}, "run_times": ["the ground state of a slab in VASP, in PBEsol and then RPBE and then r²SCAN (86 atoms): 1,544 s on 16 vCPUs (AMD EPYC).", "a core hole of a slab in VASP, in PBEsol and then RPBE and then r²SCAN, 5 runs (86 atoms): 1,251 to 2,079 s each on 16 vCPUs (AMD EPYC, Intel Xeon)."]}